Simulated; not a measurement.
{"material": "amorphous Al₃₁Ge₃₁Ti₃₁Si₇ oxide", "family": "optical oxide films and glasses", "design": {"base": "Ti", "second": "Si", "second_percent": 7, "third": "Ge", "third_percent": 31, "fourth": "Al", "fourth_percent": 31}, "nominal_atomic_percent": {"Al": 10.9, "Ge": 10.9, "O": 64.85, "Si": 2.46, "Ti": 10.9}, "method": "One cell of this glass, which learned potentials quenched from the melt and DFT then relaxed. One cell's values scatter about the glass's. Springs kept the hot anions from pairing. So fast a quench leaves more disorder than a real glass has, and the composition may really crystallise or unmix. VASP then calculated the cells in r²SCAN+rVV10 at one k-point, without spin. A cell counts as relaxed if no force is over 0.15 eV/Å. A learned potential proposes how the ions follow a strain or a field, and directions in which it slides are pinned. That can leave one cell's modulus a fifth too high. The moduli are Voigt's averages, an upper bound. Neighbours are counted within 1.32 times the cation's usual distance to its three nearest anions, and their means are over the cations. The mean bond length averages each kind of bond's median. The formation energy is from the elements' crystals and molecules, whose runs had their own cutoff and k-meshes, with no correction. The electrons' responses are plain r²SCAN's. The spectrum is of independent electrons on a finer mesh, with the empty bands raised by HSE06's shift. Tauc's line is fitted where α is 30,000 to 200,000 per cm, and no gap is given where it ends well below the cells' lowest transitions. The index is at 633 nm, from ε∞ in a finite field, with that spectrum's dispersion.", "check_against_measurements": {"summary": "Against measurements on dense films and bulk glasses of oxides and oxynitrides, this method's mean error, and its root-mean-square error in a change, were: density 1% low and 5% (45 cases); Young's modulus 18% low and 21% (29 cases); index 1% high and 3% (34 cases); dielectric constant κ 3% low and 37% (76 cases); Tauc gap 13% low and 23% (31 cases, and 1 with no value). Over amorphous materials of all sorts, they were 1% high and 2% for 50 bond lengths, and 1% high and 13% for 53 coordination numbers. No formation energy or thermal conductivity was compared.", "properties": {"density": {"bar": "met", "least_change_taken_as_resolved": "12%"}, "Young's modulus": {"bar": "missed, with an error in a change of 21% (23% among films), against a bar of 11% and 64% for predicting no change", "least_change_taken_as_resolved": "26%"}, "refractive index": {"bar": "missed, with an error in a change of 4.1% among films, against a bar of 3.5% and 19% for predicting no change", "least_change_taken_as_resolved": "7%"}, "dielectric constant κ": {"bar": "missed, with an error in a change of 37% (45% among films), against a bar of 15% and 90% for predicting no change", "least_change_taken_as_resolved": "57%"}, "Tauc gap": {"bar": "missed, with an error in a change of 23%, against a bar of 9% and 39% for predicting no change", "least_change_taken_as_resolved": "26%"}, "mean bond length": {"bar": "missed, with an error in a change of 2.7% among films, against a bar of 2% and 22% for predicting no change", "least_change_taken_as_resolved": "4%"}, "mean coordination number": {"bar": "missed, with an error in a change of 13% (15% among films), against a bar of 10% and 69% for predicting no change", "least_change_taken_as_resolved": "17%"}}}, "atoms_in_the_cell": {"Al": 12, "Ge": 11, "O": 66, "Si": 2, "Ti": 11}, "density_g_per_cm3": 3.788, "youngs_modulus_gpa": 109.988, "mean_coordination": 4.694, "mean_bond_length_angstrom": 1.831, "formation_energy_ev_per_atom": -2.747, "static_dielectric_constant": 12.258, "refractive_index": 1.91, "tauc_gap_ev": 4.387, "bulk_modulus_gpa": 80.331, "shear_modulus_gpa": 43.241, "electronic_dielectric_constant": 3.525, "hse06_gap_between_levels_at_gamma_ev": 4.433, "failures": [], "structure_from_the_learned_potential": {"cubic_cell_side_angstrom": 10.676, "positions_angstrom": {"Al": [[2.998, 0.586, 8.136], [4.186, 4.575, 1.488], [9.054, 1.434, 1.723], [4.405, 9.648, 3.511], [10.368, 9.422, 0.921], [7.941, 5.851, 8.702], [8.476, 0.127, 9.151], [7.006, 5.744, 3.186], [7.444, 0.35, 4.367], [8.973, 9.631, 6.417], [7.601, 6.268, 5.717], [9.97, 8.052, 8.565]], "Ge": [[6.407, 3.254, 5.353], [2.23, 2.272, 0.328], [1.813, 8.523, 9.177], [5.978, 1.977, 8.128], [5.48, 7.375, 1.372], [9.26, 8.155, 3.582], [7.13, 10.011, 1.362], [1.771, 3.682, 3.271], [0.65, 1.18, 5.87], [3.986, 6.836, 4.321], [5.249, 7.803, 8.751]], "O": [[9.557, 4.874, 0.687], [0.104, 7.592, 4.238], [2.854, 8.547, 10.561], [5.491, 8.397, 10.432], [9.343, 3.982, 5.089], [6.781, 3.128, 7.072], [1.005, 3.526, 10.469], [3.953, 5.876, 5.749], [7.754, 2.398, 0.81], [2.643, 0.546, 0.832], [8.367, 10.141, 0.137], [1.07, 7.04, 8.567], [3.227, 4.509, 2.923], [7.276, 2.109, 4.443], [0.167, 2.659, 6.905], [6.923, 0.711, 8.745], [6.687, 4.971, 4.91], [5.657, 0.364, 1.026], [2.125, 9.73, 8.031], [8.517, 5.555, 7.023], [8.202, 6.795, 4.077], [9.683, 1.442, 9.292], [10.286, 4.356, 8.604], [7.354, 10.507, 6.16], [9.325, 8.39, 1.896], [4.381, 1.669, 7.432], [5.846, 3.894, 1.588], [4.672, 3.109, 5.167], [2.591, 7.019, 3.303], [3.058, 0.038, 3.434], [1.977, 1.693, 9.218], [3.76, 3.077, 0.602], [5.61, 2.797, 9.635], [8.231, 4.533, 2.796], [5.354, 6.484, 3.221], [8.799, 9.543, 4.553], [1.243, 9.11, 1.918], [4.412, 8.473, 4.845], [7.512, 4.561, 9.753], [1.211, 6.433, 0.682], [4.14, 0.064, 9.43], [10.2, 0.166, 6.642], [5.808, 10.361, 4.246], [6.934, 6.18, 1.368], [8.752, 9.334, 8.22], [10.052, 8.035, 6.682], [0.318, 4.655, 3.185], [4.114, 6.26, 0.919], [6.925, 7.819, 6.033], [6.495, 6.703, 8.412], [6.622, 8.583, 2.16], [2.062, 7.631, 6.099], [7.913, 0.34, 2.585], [0.602, 0.691, 4.197], [10.482, 0.45, 1.363], [2.292, 1.173, 6.53], [5.184, 9.15, 7.624], [2.77, 4.265, 7.347], [9.321, 6.672, 9.432], [4.146, 8.712, 1.978], [0.161, 8.984, 9.91], [3.705, 6.984, 8.427], [1.883, 3.054, 4.898], [9.694, 2.441, 2.929], [1.662, 2.302, 2.14], [0.599, 5.698, 6.18]], "Si": [[9.558, 3.907, 3.474], [0.535, 7.318, 5.755]], "Ti": [[0.087, 5.445, 10.267], [5.932, 9.249, 5.981], [2.319, 7.585, 1.603], [1.506, 0.34, 2.651], [4.01, 10.061, 0.302], [5.856, 2.297, 0.602], [3.23, 2.911, 6.212], [10.083, 4.428, 6.672], [7.737, 4.476, 0.791], [0.267, 2.572, 8.876], [2.724, 6.151, 7.116]]}}, "structure_relaxed_by_dft": {"cubic_cell_side_angstrom": 10.658, "positions_angstrom": {"Al": [[2.995, 0.569, 8.122], [4.181, 4.565, 1.488], [9.048, 1.44, 1.716], [4.401, 9.643, 3.517], [10.348, 9.415, 0.885], [7.905, 5.837, 8.689], [8.465, 0.126, 9.134], [6.993, 5.74, 3.178], [7.445, 0.357, 4.355], [8.943, 9.607, 6.408], [7.588, 6.277, 5.711], [9.954, 8.036, 8.55]], "Ge": [[6.406, 3.255, 5.338], [2.222, 2.27, 0.327], [1.858, 8.448, 9.139], [5.969, 1.975, 8.116], [5.466, 7.366, 1.382], [9.239, 8.151, 3.56], [7.136, 9.986, 1.356], [1.77, 3.675, 3.273], [0.643, 1.177, 5.844], [3.978, 6.825, 4.332], [5.221, 7.787, 8.74]], "O": [[9.556, 4.863, 0.687], [0.107, 7.59, 4.217], [2.852, 8.534, 10.566], [5.488, 8.384, 10.418], [9.318, 3.984, 5.079], [6.793, 3.116, 7.059], [1.015, 3.539, 10.434], [3.95, 5.86, 5.767], [7.743, 2.389, 0.809], [2.634, 0.541, 0.833], [8.379, 10.11, 0.131], [1.047, 6.979, 8.552], [3.232, 4.499, 2.931], [7.275, 2.116, 4.413], [0.163, 2.659, 6.89], [6.902, 0.714, 8.769], [6.68, 4.976, 4.903], [5.657, 0.362, 1.033], [2.157, 9.681, 8.008], [8.5, 5.554, 7.017], [8.182, 6.794, 4.068], [9.663, 1.441, 9.276], [10.271, 4.347, 8.587], [7.339, 10.52, 6.159], [9.317, 8.377, 1.872], [4.37, 1.658, 7.418], [5.84, 3.878, 1.591], [4.664, 3.116, 5.169], [2.579, 7.007, 3.314], [3.058, 0.049, 3.428], [1.974, 1.686, 9.197], [3.757, 3.073, 0.601], [5.588, 2.825, 9.608], [8.216, 4.53, 2.785], [5.348, 6.48, 3.225], [8.767, 9.53, 4.546], [1.237, 9.1, 1.915], [4.417, 8.465, 4.849], [7.51, 4.528, 9.729], [1.212, 6.434, 0.678], [4.142, 0.081, 9.427], [10.174, 0.162, 6.625], [5.811, 10.35, 4.233], [6.917, 6.164, 1.357], [8.73, 9.314, 8.206], [10.036, 8.017, 6.668], [0.323, 4.667, 3.188], [4.101, 6.249, 0.923], [6.956, 7.842, 6.054], [6.423, 6.636, 8.387], [6.629, 8.563, 2.167], [2.065, 7.61, 6.087], [7.92, 0.339, 2.576], [0.583, 0.669, 4.174], [10.477, 0.461, 1.337], [2.283, 1.157, 6.52], [5.169, 9.142, 7.618], [2.742, 4.244, 7.348], [9.277, 6.666, 9.419], [4.147, 8.695, 1.993], [0.189, 8.956, 9.874], [3.633, 7.027, 8.447], [1.861, 3.023, 4.898], [9.69, 2.443, 2.922], [1.654, 2.3, 2.136], [0.603, 5.683, 6.155]], "Si": [[9.546, 3.909, 3.465], [0.534, 7.305, 5.732]], "Ti": [[0.088, 5.442, 10.234], [5.929, 9.258, 5.98], [2.307, 7.571, 1.608], [1.503, 0.329, 2.633], [4.002, 10.043, 0.311], [5.837, 2.293, 0.592], [3.221, 2.892, 6.208], [10.054, 4.422, 6.663], [7.732, 4.466, 0.789], [0.27, 2.566, 8.852], [2.699, 6.123, 7.111]]}}, "run_times": ["melt and quench on the learned potential PET-MAD-S 1.6 (with VASP's single points, to correct its pressure), 6 runs (97 to 102 atoms): 6,772 to 9,875 s each on 4 vCPUs (AMD EPYC).", "r²SCAN+rVV10 relaxation in VASP, 6 runs (97 to 102 atoms): 648 to 1,416 s each on 16 vCPUs (AMD EPYC).", "r²SCAN response to a field in VASP, 4 runs (97 to 102 atoms): 1,220 to 1,707 s each on 16 vCPUs (AMD EPYC, Intel Xeon).", "r²SCAN response to a field in VASP (again, by damped steps, as the Born charges had missed their sum rule) (97 atoms): 2,744 s on 16 vCPUs (AMD EPYC).", "r²SCAN+rVV10 force constants in VASP, 4 runs (97 to 102 atoms): 844 to 1,589 s each on 16 vCPUs (AMD EPYC, Intel Xeon).", "r²SCAN+rVV10 elastic constants in VASP, 6 runs (97 to 102 atoms): 1,423 to 2,000 s each on 16 vCPUs (AMD EPYC, Intel Xeon).", "HSE06 levels in VASP, 4 runs (97 to 102 atoms): 228 to 266 s each on 16 vCPUs (AMD EPYC, Intel Xeon).", "r²SCAN optical spectrum in VASP, 4 runs (97 to 102 atoms): 662 to 1,102 s each on 16 vCPUs (AMD EPYC)."]}